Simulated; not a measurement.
{"subject": "Segregation of Cu in place of Si to the coincidence interface of Si-terminated CoSi2(111) with Ti(0001)", "series": ["Guests in place of Si at the coincidence interface of Si-terminated CoSi2(111) with Ti(0001), in which the guest changes", "Cu in place of Si at the interfaces of CoSi2 (fluorite), in which the other material or the faces that meet changes"], "method": "Plane-wave PAW r²SCAN, at a cutoff of 510 eV, with no spin–orbit coupling, zero-point energy or entropy. The periodic cell has 153 sites and one guest for every 0.86 nm² of the interface, 9.9 Å from its images. Its size is fixed, and its second interface, whose atoms are held, is 15.2 Å away across the CoSi2. The learned potential PET-MAD proposed forms at the interface from 46 starts. r²SCAN relaxed 7 of those forms, mostly the likeliest to be lowest. The perfect crystal, in a cell of 96 sites, was searched likewise. Throughout, the perfect crystal included, the guest replaces one Si atom. It may prefer another sort of site, which isn't compared here. A guest beside a vacancy wasn't tried, and a large one may lie lower there. Nor was it tried on the sites of the Ti or inside that, where it may lie lower. Relaxations ran to 0.015 eV/Å, looser than the program's default, on 4 k-points with a Gaussian smearing of 0.25 eV. Each energy is a single point on 30 k-points, at a smearing of 0.15 eV, with a search for lower electronic states, extrapolated to no smearing. In those the program solves a few k-points and interpolates to the rest, which isn't its default, and the search's trials take a coarser mesh. The other cells' meshes are about as dense. The other methods are such single points on r²SCAN's lowest structures, scaled to their own volume of CoSi2: PBEsol (390 eV, lengths × 0.9993) and RPBE (390 eV, lengths × 1.0144). Neighbours are an element's atoms up to 1.25 times as far as its nearest. A Bader charge is left out where the program warned that the basins are ill-defined. A segregation energy is a form's energy less that of the guest's lowest form in the perfect crystal, so a negative one means that the interface binds it. Whether the guest would dissolve or precipitate isn't tested.", "known_errors": "In our tests on 6 cases at interfaces, twice the area moved the lowest segregation energy by 0.04 eV on average (8% of the mean size, and at most 0.11 eV), and the change in the work of separation by 0.07 eV on average (8% of the mean size, and at most 0.18 eV). Harder searches on other potentials found a form over 0.05 eV lower, in the bulk or at the interface, in none of 20 random cases, and on the faces in 4 of 20. None of those tests had a compound wire or SiO2. ", "lab_check": "Too few measurements could be compared to pass or fail our segregation energies at interfaces. Against the only one, a loosely measured enthalpy at Al's interface with Al₂O₃, r²SCAN bound the guest too weakly, by 57% of the measured size.", "clean_interface": {"method": "r²SCAN", "surface_cells_of_wire_and_partner": [7, 12], "angle_between_their_shortest_lattice_vectors_deg": 10.9, "wire_strain_percent": 0, "partner_principal_strains_percent": [-2.2, -2.2], "wire_thickness_A": 15.2, "partner_thickness_A": 9.3, "wire_atoms_in_a_full_layer": 21, "wire_atoms_added_at_the_interface": 0, "wires_outer_layers": [{"atoms": 21, "spacing_from_the_partners_first_layer_A": 2.54}], "pairs_across_the_interface": {"Co-Ti": {"shortest_A": 2.64, "within_3.43_A": {"pairs_per_nm2": 22.2, "mean_A": 2.83}}, "Si-Ti": {"shortest_A": 2.46, "within_3.25_A": {"pairs_per_nm2": 37.4, "mean_A": 2.69}}}, "a_layer_of_the_wire": "It has 3 planes, over which its values are means. The outermost plane is 1.81 Å from the partner's first layer.", "work_of_separation_J_m2": 4.07, "work_of_parting_one_layer_within_the_wire_J_m2": 3.36, "partner": "Every layer of it has distorted, by 0.51 to 0.93 Å.", "doubts": ["Some of these results are doubtful; see the notes after them."], "found_by": "learned potentials' searches over translations and the number of the wire's formula units, with the lowest forms relaxed in r²SCAN. The orientation and termination were chosen, and the interface was kept sharp.", "notes_on_the_results": {"doubts": ["It has an electronic state 0.18 eV a cell below the one in which it was relaxed."]}}, "doubts": ["Some of these results are doubtful; see the notes after them."], "in_the_perfect_crystal": [{"form": "in place of Si", "r²SCAN": {"site_without_the_guest": {"neighbours": "4 Co at a mean 2.30 Å and 6 Si at a mean 2.66 Å", "Voronoi_volume_A3": 13.5}, "guest_to_neighbours_A": {"Co": [2.33, 2.33, 2.33, 2.33], "Si": [2.67, 2.67, 2.67, 2.67, 2.67, 2.67]}, "guest_Voronoi_volume_A3": 13.8, "largest_move_of_the_host_A": 0.03, "guest_Bader_charge_e": 0.09, "guest_Hirshfeld_moment_muB": 0.0}, "PBEsol": {"guest_Hirshfeld_moment_muB": 0.0}, "RPBE": {"guest_Hirshfeld_moment_muB": 0.0}}], "at_the_interface": [{"form": "in place of Si, 0.8 Å from the plane (the tightest site)", "such_places_per_nm2": 1.17, "r²SCAN": {"site_without_the_guest": {"neighbours": "3 Co at a mean 2.28 Å, 4 Ti at a mean 2.64 Å and 3 Si at a mean 2.67 Å", "Voronoi_volume_A3": 12.6}, "guest_to_neighbours_A": {"Co": [2.37, 2.37, 2.37], "Ti": [2.53, 2.6, 2.6, 2.6], "Si": [2.69, 2.69, 2.69]}, "guest_Voronoi_volume_A3": 12.8, "largest_move_of_the_host_A": 0.07, "guest_Bader_charge_e": -0.67, "guest_Hirshfeld_moment_muB": 0.03, "segregation_energy_eV": -0.31}, "PBEsol": {"guest_Hirshfeld_moment_muB": 0.0}, "RPBE": {"guest_Hirshfeld_moment_muB": 0.0}}, {"form": "in place of Si, 2.4 Å from the plane", "such_places_per_nm2": 3.5, "r²SCAN": {"site_without_the_guest": {"neighbours": "4 Co at a mean 2.30 Å, 6 Si at a mean 2.67 Å and 1 Ti at a mean 2.76 Å", "Voronoi_volume_A3": 12.9}, "guest_to_neighbours_A": {"Co": [2.35, 2.41, 2.42, 2.43], "Si": [2.54, 2.58, 2.59, 2.59, 2.6, 2.71], "Ti": [2.7]}, "guest_Voronoi_volume_A3": 12.9, "largest_move_of_the_host_A": 0.59, "guest_Bader_charge_e": 0.0, "guest_Hirshfeld_moment_muB": 0.0, "segregation_energy_eV": -0.3}}, {"form": "in place of Si, 2.4 Å from the plane (the roomiest site)", "such_places_per_nm2": 3.5, "r²SCAN": {"site_without_the_guest": {"neighbours": "4 Co at a mean 2.34 Å and 6 Si at a mean 2.60 Å", "Voronoi_volume_A3": 13.2}, "guest_to_neighbours_A": {"Si": [2.37, 2.46, 2.58, 2.58, 2.61, 2.63], "Co": [2.41, 2.42, 2.5, 2.53]}, "guest_Voronoi_volume_A3": 13.1, "largest_move_of_the_host_A": 0.17, "guest_Bader_charge_e": 0.02, "guest_Hirshfeld_moment_muB": 0.0, "segregation_energy_eV": -0.26}}, {"form": "in place of Si, 0.9 Å from the plane", "such_places_per_nm2": 3.5, "r²SCAN": {"site_without_the_guest": {"neighbours": "3 Co at a mean 2.27 Å, 4 Ti at a mean 2.67 Å and 3 Si at a mean 2.66 Å", "Voronoi_volume_A3": 12.9}, "guest_to_neighbours_A": {"Co": [2.3, 2.36, 2.44], "Si": [2.37, 2.56, 2.7], "Ti": [2.38, 2.56, 2.68, 2.9]}, "guest_Voronoi_volume_A3": 12.5, "largest_move_of_the_host_A": 0.58, "guest_Bader_charge_e": -0.68, "guest_Hirshfeld_moment_muB": 0.01, "segregation_energy_eV": -0.14}}, {"form": "in place of Si, 2.4 Å from the plane", "such_places_per_nm2": 1.17, "r²SCAN": {"site_without_the_guest": {"neighbours": "4 Co at a mean 2.31 Å, 6 Si at a mean 2.66 Å and 1 Ti at a mean 2.87 Å", "Voronoi_volume_A3": 13.0}, "guest_to_neighbours_A": {"Co": [2.34, 2.39, 2.39, 2.4], "Si": [2.6, 2.6, 2.6, 2.66, 2.66, 2.66], "Ti": [2.83]}, "guest_Voronoi_volume_A3": 13.2, "largest_move_of_the_host_A": 0.08, "guest_Hirshfeld_moment_muB": 0.0, "segregation_energy_eV": -0.09}}, {"form": "in place of Si, 0.9 Å from the plane", "such_places_per_nm2": 3.5, "r²SCAN": {"site_without_the_guest": {"neighbours": "3 Co at a mean 2.27 Å, 4 Ti at a mean 2.69 Å and 3 Si at a mean 2.64 Å", "Voronoi_volume_A3": 13.2}, "guest_to_neighbours_A": {"Co": [2.31, 2.36, 2.37], "Ti": [2.5, 2.6, 2.75, 2.84], "Si": [2.54, 2.61, 2.66]}, "guest_Voronoi_volume_A3": 13.2, "largest_move_of_the_host_A": 0.61, "guest_Hirshfeld_moment_muB": 0.01, "segregation_energy_eV": -0.04}}], "lowest_form": {"segregation_energy_eV": {"r²SCAN": -0.31, "PBEsol": -0.29, "RPBE": -0.23}, "agreement": "The methods agree on the sign. In r²SCAN, PBEsol and RPBE the interface binds the guest. They span 0.08 eV, or 26% of the largest."}, "cohesion": {"method": "The cell is parted between its two materials by 13 Å of vacuum, with a dipole correction, and relaxed. The change in the work of separation is the guest's energy on the faces less that in its lowest form at the interface (Rice and Wang's measure), so a positive one strengthens it and a negative one embrittles it. This is ideal brittle parting, with no plasticity, and it matters only as far as the guest gathers there. r²SCAN relaxed 6 of the potential's forms on the faces. The two materials stay joined at the cell's second interface.", "lab_check": "This sort missed its lab check, of the sign of a guest's effect on adhesion. With the guest in the lowest form that counted on either face, r²SCAN (in some cases r²SCAN+rVV10) had the right sign in 12 of 13 cases where it lowers a measured adhesion, and in 6 of 11 where it raises one (3 of 11 before we found values on oxides' faces unsound, and stopped counting them). With the guest kept on the wire's face those were 9 of 13 and 9 of 11. Most of the measurements are loose, and a bare face can be far more reactive than a real one.", "doubts": ["Some of these results are doubtful; see the notes after them."], "with_the_guest_on_the_face_of_the_wire": {"form": "0.5 Å beyond the outermost plane of the face of CoSi2, with one Si site left empty 1.9 Å away", "r²SCAN": {"site_without_the_guest": {"neighbours": "4 Co at a mean 2.30 Å and 6 Si at a mean 2.62 Å", "Voronoi_volume_A3": 13.2}, "guest_off_that_site_A": 1.92, "guest_to_neighbours_A": {"Si": [2.33, 2.33, 2.33], "Co": [2.42, 2.43, 2.43]}, "largest_move_of_the_host_A": 0.19, "guest_Bader_charge_e": -0.01, "guest_Hirshfeld_moment_muB": 0.0, "change_in_work_function_eV": -0.21, "segregation_energy_eV": -0.65}, "PBEsol": {"guest_Hirshfeld_moment_muB": 0.0}, "RPBE": {"guest_Hirshfeld_moment_muB": 0.0}, "change_in_work_of_separation_eV_per_guest": {"r²SCAN": -0.34, "PBEsol": -0.1, "RPBE": -0.31}}, "with_the_guest_on_the_face_of_the_other_material": {"form": "1.6 Å beyond the outermost plane of the face of Ti, with one Si site left empty on the other face", "r²SCAN": {"site_without_the_guest": {"neighbours": "3 Co at a mean 2.27 Å and 3 Si at a mean 2.59 Å"}, "guest_to_neighbours_A": {"Ti": [2.35, 2.61, 2.75]}, "largest_move_of_the_host_A": 0.27, "guest_Hirshfeld_moment_muB": 0.11, "change_in_work_function_eV": 0.04}, "PBEsol": {"guest_Hirshfeld_moment_muB": 0.02}, "RPBE": {"guest_Hirshfeld_moment_muB": 0.06}}, "notes_on_the_results": {"doubts": ["In r²SCAN, PBEsol and RPBE, on the faces, the cell without the guest is magnetic, and the guest can change its moments.", "The clean CoSi2 parts more easily within itself, so this isn't where the joint would break, and its own atoms may also gain by staying on the other face."]}}, "structure": {"about": "The lowest form at the interface, relaxed in r²SCAN, in Å, from the guest outwards. The interface is normal to z.", "cell": [[9.396, 3.255, 0.0], [-7.517, 6.51, 0.0], [0.0, 0.0, 24.549]], "atoms": "Cu 0.00 0.00 0.00; Co 1.91 1.14 -0.83; Co -1.94 1.09 -0.83; Co 0.03 -2.22 -0.83; Ti 0.00 0.00 2.53; Ti -1.98 -1.31 1.05; Ti 2.12 -1.06 1.05; Ti -0.14 2.37 1.05; Si 1.83 -1.04 -1.68; Si -0.02 2.10 -1.68; Si -1.82 -1.06 -1.68; Ti 2.26 1.63 1.80; Ti -2.54 1.14 1.80; Ti 0.28 -2.77 1.81; Si 1.91 3.30 -0.23; Si 1.90 -3.31 -0.22; Si -3.82 0.01 -0.22; Si 3.83 0.20 -0.16; Si -2.09 3.22 -0.16; Si -1.74 -3.42 -0.17; Si 0.00 -2.19 -3.16; Si 1.89 1.10 -3.17; Si -1.90 1.09 -3.16; Co 3.73 -2.06 -0.79; Co -0.09 4.26 -0.79; Co -3.65 -2.21 -0.79; Co 1.87 -1.08 -3.95; Co -1.87 -1.08 -3.95; Co 0.00 2.16 -3.95; Si 3.79 2.16 -1.70; Si -0.03 -4.36 -1.70; Si -3.77 2.20 -1.70; Si 0.00 0.00 -4.74; Ti 1.62 0.62 4.48; Ti -1.34 1.09 4.49; Ti -0.27 -1.69 4.50; Ti -2.84 -0.93 3.89; Ti 2.23 -1.99 3.89; Ti 0.62 2.92 3.90; Ti 0.94 4.63 1.86; Ti -4.48 -1.51 1.87; Ti 3.55 -3.13 1.87; Si 3.74 -2.14 -3.14; Si -3.73 -2.17 -3.14; Si -0.02 4.31 -3.14; Ti -2.37 -3.51 3.63; Ti -1.85 3.81 3.63; Ti 4.24 -0.30 3.63; Co -5.64 1.09 -0.95; Ti 5.64 -1.09 1.18; Co -0.03 -4.36 -3.96; Co -3.76 2.20 -3.96; Co 3.79 2.16 -3.96; Ti 0.79 -4.26 4.00; Ti 3.30 2.82 4.00; Ti -4.08 1.45 4.00; Ti -5.64 1.09 1.66; Si 5.64 -1.09 -1.69; Si 1.86 -3.25 -4.73; Si -3.75 0.02 -4.73; Si 1.88 3.24 -4.73; Si 3.76 -0.01 -4.72; Si -1.89 -3.25 -4.72; Si -1.87 3.26 -4.72; Si -5.64 1.09 -3.26; Si 1.88 -1.09 -6.26; Si -1.88 -1.08 -6.26; Si 0.01 2.17 -6.26; Co 5.64 -1.08 -3.95; Co 0.00 0.00 -7.03; Ti 2.89 -0.46 6.42; Ti -1.84 -2.27 6.43; Ti -1.05 2.73 6.43; Ti -2.89 0.53 6.64; Ti 0.98 -2.76 6.64; Ti 1.91 2.23 6.64; Ti 0.00 0.00 7.32; Si -3.76 2.18 -6.27; Si 3.76 2.17 -6.27; Si 0.00 -4.34 -6.27; Ti 3.80 -3.18 5.91; Ti 4.74 1.56 5.91; Co -1.88 -3.25 -7.02; Co -1.87 3.26 -7.02; Co 3.76 -0.01 -7.02; Co 1.87 -3.26 -7.04; Co -3.76 0.01 -7.04; Co 1.89 3.25 -7.04; Si -0.01 -2.17 -7.79; Si -1.88 1.09 -7.79; Si 1.88 1.08 -7.79; Ti 5.64 -1.08 6.09; Si 5.64 -1.08 -6.26; Ti -5.64 1.09 6.35; Si -3.76 -2.16 -7.80; Si 3.76 -2.17 -7.80; Si 0.00 4.35 -7.80; Ti 2.45 -1.62 8.79; Ti -2.63 -1.31 8.79; Ti 0.18 2.93 8.79; Si 0.00 0.00 -9.33; Ti -0.07 -2.12 9.40; Ti 1.87 1.00 9.40; Ti -1.80 1.13 9.40; Ti 4.73 0.26 8.45; Si -5.64 1.09 -7.83; Ti -4.40 2.01 8.60; Si -1.89 -3.26 -9.32; Si 3.77 -0.01 -9.32; Si -1.88 3.27 -9.32; Si 1.88 -3.26 -9.34; Si -3.77 0.01 -9.34; Si 1.89 3.26 -9.34; Ti 4.93 -2.54 8.45; Ti -5.46 -0.45 8.60; Co -0.02 -2.18 -10.09; Co -1.88 1.11 -10.09; Co 1.90 1.08 -10.09; Ti 8.38 -1.62 5.91; Si 0.00 0.00 10.77; Co -3.76 -2.17 -10.10; Co 3.77 -2.17 -10.10; Co 0.00 4.35 -10.10; Si -1.89 -1.06 -10.86; Si 1.87 -1.10 -10.86; Si 0.02 2.18 -10.86; Ti 7.25 -0.96 8.45; Ti -7.06 1.70 8.60; Si 1.87 -3.34 10.68; Si -3.83 0.05 10.68; Si 1.96 3.29 10.68; Si -1.99 -3.14 10.74; Si 3.71 -0.15 10.74; Si -1.73 3.29 10.74; Co 1.80 -1.15 11.37; Co -1.90 -0.98 11.37; Co 0.10 2.14 11.37; Co -5.64 1.09 -10.17; Si -0.01 -4.34 -10.91; Si -3.75 2.18 -10.91; Si 3.76 2.16 -10.91; Co -0.09 -4.30 11.26; Co 3.77 2.08 11.26; Co -3.69 2.23 11.26; Si 5.64 -1.08 -10.90; Si -0.06 -2.18 12.21; Si 1.92 1.04 12.21; Si -1.86 1.15 12.21; Co 5.64 -1.08 11.28; Si 3.75 -2.17 12.18; Si -3.76 -2.16 12.18; Si 0.01 4.34 12.18; Si -5.64 1.09 12.11"}, "notes_on_the_results": {"doubts": ["In r²SCAN, at the interface, the cell without the guest is magnetic, which may be an artefact."]}, "run_times": ["relaxations with the learned potential PET-MAD, which propose the guest's sites, 3 runs (96 to 153 atoms): 56 to 424 s each on 16 vCPUs (AMD EPYC, Intel Xeon).", "r²SCAN relaxation, 16 runs (96 to 153 atoms): 70 to 899 s each on 8 vCPUs (AMD EPYC, AMD EPYC 9755, Intel Xeon).", "r²SCAN single point, with a search for lower electronic states, in the DFT code, 2 runs (96 atoms): 477 to 558 s each on 8 vCPUs (AMD EPYC).", "PBEsol stresses of the perfect crystal, for its lattice, in the DFT code (3 atoms): 6 s on 16 vCPUs (AMD EPYC).", "PBEsol single point, with a search for lower electronic states, in the DFT code, 2 runs (96 atoms): 176 to 271 s each on 8 vCPUs (AMD EPYC).", "RPBE stresses of the perfect crystal, for its lattice, in the DFT code (3 atoms): 6 s on 16 vCPUs (AMD EPYC).", "RPBE single point, with a search for lower electronic states, in the DFT code, 2 runs (96 atoms): 163 to 265 s each on 8 vCPUs (AMD EPYC).", "r²SCAN single point, with a search for lower electronic states, in the DFT code (153 atoms): 7,226 s on 16 vCPUs (AMD EPYC).", "r²SCAN single point, with a search for lower electronic states, in the DFT code, 9 runs (153 atoms): 61 to 269 s each on one H100.", "PBEsol single point, with a search for lower electronic states, in the DFT code (153 atoms): 745 s on 16 vCPUs (Intel Xeon).", "PBEsol single point, with a search for lower electronic states, in the DFT code, 2 runs (153 atoms): 17 to 31 s each on one H200.", "RPBE single point, with a search for lower electronic states, in the DFT code, 4 runs (153 atoms): 23 to 38 s each on one H100.", "RPBE single point, with a search for lower electronic states, in the DFT code, 2 runs (153 atoms): 24 to 29 s each on one H200.", "r²SCAN relaxation (153 atoms): 25 s on one H200.", "r²SCAN relaxation, 7 runs (153 atoms): 32 to 82 s each on one H100.", "r²SCAN single point, with a search for lower electronic states, in the DFT code (153 atoms): 63 s on one H200.", "PBEsol single point, with a search for lower electronic states, in the DFT code, 3 runs (153 atoms): 32 to 46 s each on one H100."]}